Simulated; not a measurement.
{"formula": "NaTa3O8", "space_group": "Ibam", "property": "point defect", "of": {"defect": "Ta on Na's site"}, "method": {"name": "r²SCAN supercell at one k-point, searched from several starting structures in PBEsol, relaxed in VASP, given its energies by single points in our DFT code, corrected for its size, and set against HSE06's band edges", "program": "VASP 6.6.1 for the supercells' structures, with our DFT code for their energies, our DFT code for the band edges and the permittivity, and pydefect 0.10.1 for the correction", "known_error": "This sort of defect wasn't checked systematically, but donors' levels deeper than 0.1 eV were 0.4 eV from measured ones on average, and anion vacancies' 0.6 eV; formation energies were 0.5 eV off for Schottky and Frenkel pairs, nearly all in halides, and a like calculation of neutral oxygen vacancies was 0.8 eV off. All those tests but the oxygen vacancies' had VASP's energies for the supercells, and not our DFT code's. The cells weren't relaxed again in our DFT code, which would usually change the energies only slightly. A capture's relaxation and emission peak are more sensitive to that."}, "notes": ["Charges from +4 to +2 were calculated, in a supercell of 96 atoms whose images lie 10.1 Å apart. There, at one mean-value k-point, away from Γ, VASP relaxed eleven defect structures with PBEsol, and then, with r²SCAN, the best at each charge that the defect held. A relaxation stops, often at its first step in the second functional, once it is predicted to gain under 4 meV more in the first or 8 meV in the second, and that gain is counted. One that runs out of steps may have up to 50 meV left. The size correction (after Kumagai and Oba) uses a static permittivity of 22 to 74 by axis.", "Where Ta has a partly filled d or f shell, its levels are less sure, since r²SCAN misplaces such a shell.", "Each charge's spin was chosen at a k-point that splits degenerate levels, and in PBEsol unless another came close there, so a higher one may be the true one. Only the nearest neighbours are listed, so longer bonds may be left out. In such a compound of Ta, HSE06's gap may be too wide as well as too narrow, and the levels' depths err with it. The edges' error also passes into the formation energies of charged states, and of those with a shallow or localised carrier.", "The remaining notes are on the crystal's structure and ground state.", "A real form can lie above another if it is made at high pressure or temperature. DFT can also misrank two forms, as r²SCAN puts rutile above anatase, and hcp Co above bcc.", "In a wide-gap oxide of Ti, V, Nb, Ta, Mo or W, the gap in r²SCAN is typically 0 to 15% below the measured edge of absorption, by our tests."], "caution": "Some of these results are doubtful; see the notes after them.", "structure": {"cell": {"a": 7.244, "b": 10.411, "c": 7.024}, "sites": [["Na", "4a", 0, 0, 0.25], ["Ta", "4b", 0.5, 0, 0.25], ["Ta", "8j", 0.2395, 0.2628, 0], ["O", "8j", 0.0112, 0.8272, 0], ["O", "8j", 0.115, 0.4298, 0], ["O", "16k", 0.1947, 0.358, 0.2968]], "relaxed_in": "r²SCAN", "starting_structure": "a measured one from the Crystallography Open Database"}, "values": {"host_band_gap_eV": 4.23, "stable_charges": [4, 3, 2], "further_charges_may_be_stable": true, "transition_levels": [{"charges": "+4/+3", "above_valence_band_eV": 3.54, "below_conduction_band_eV": 0.69, "kind": "electron localised at the defect"}, {"charges": "+3/+2", "above_valence_band_eV": null, "below_conduction_band_eV": null}], "formation_energy_with_fermi_level_at_valence_band_top_eV": {"+4": -12.44, "+3": -8.9, "+2": null}, "formation_energy_with_fermi_level_in_mid_gap_eV": -3.97, "growth_for_these_energies": {"favours_the_defect": "most", "chemical_potentials_from_elements_at_0_K_eV": {"Ta": -0.66, "Na": -1.78}, "in_equilibrium_with": ["the phases into which the crystal would decompose, in its place", "solid Ta₂O₅ (structure by analogy)", "solid Na₂Ta₄O₁₁ from the Materials Project", "solid NaTa₄O₈ from the Materials Project"]}, "opposite_growth": {"chemical_potentials_from_elements_at_0_K_eV": {"Ta": -8.07, "Na": -3.27}, "in_equilibrium_with": ["the phases into which the crystal would decompose, in its place", "O₂ gas at 1000 K and 1 bar", "solid Ta₂O₅ (structure by analogy)", "solid Na₂Ta₄O₁₁ from the Materials Project"], "adds_to_formation_energy_eV": 5.93}, "unpaired_electrons": {"+4": 0, "+3": 1}, "capture_of_a_carrier": {"charge_before": 3, "captures": "hole", "zero_phonon_line_eV": 3.54, "relaxation_energy_eV": 1.08, "mean_phonon_energy_meV": 63, "huang_rhys_factor": 17.0, "classical_barrier_to_nonradiative_capture_eV": 1.41, "emission_peak_if_radiative_eV": 2.46, "emission_width_at_300_K_eV": 0.67}}, "ground_state": {"method": "r²SCAN", "program": "our DFT code", "energy_above_hull_meV_per_atom": 8, "magnetic_order": "none"}, "notes_on_the_results": {"notes": ["Aligned by the mean electrostatic potential, HSE06's valence-band top lies 0.71 eV below r²SCAN's, and its conduction-band bottom 0.33 eV above r²SCAN's, whose gap is 3.20 eV with the supercell's settings. These values leave out spin–orbit coupling, which hardly changes the ground state's gap. Unless it is said below, a deep level stays put while those edges move, so its depth changes by that edge's shift.", "The formation energies and levels are from single points in our DFT code with r²SCAN, at the same k-point, on the structures that VASP relaxed: the perfect cell's and the defect's at charges of +4 and +2, and also as the trapped electron distorts it. The elements' energies are our DFT code's too, as the chemical potentials are. The structures, the spins, the orbitals that decide which states count, the band masses and the relaxation that follows a capture are VASP's. So are r²SCAN's own gap and band edges above, and the energy by which the perfect crystal traps a carrier, which therefore compares only roughly with the energies here.", "At the level (+4/+3) the electron is localised on a single Ta (one with 6 O neighbours). Its energy is taken from the orbital that it fills, in the distorted cell with that orbital empty, since r²SCAN would spread it out, and moves with the conduction-band bottom from r²SCAN to HSE06. The level (+3/+2) isn't given: a further electron may well be held like the one before it, but this method can't show how deeply. It isn't known whether the defect can turn negative.", "At a charge of +4, it has 6 O at 2.01 to 2.16 Å, where Na had 8 O at 2.52 to 2.68 Å (of which 2 O are now 3.15 Å away), and lies 0.5 Å off the site. At a charge of +3 the defect has the localised electron. 80% of its orbital is on one Ta. The Ta's 6 bonds to O, of 2.01 to 2.16 Å, change by between −0.03 and +0.13 Å.", "At a charge of +2 it or the atoms near it can rearrange, but the best such structure that was found misses being stable by 0.28 eV where it comes nearest: it has 5 O at 1.98 to 2.20 Å, where Na had 8 O at 2.52 to 2.68 Å (of which 3 O are now 3.00 to 3.63 Å away), and lies 0.9 Å off the site.", "These energies put the crystal 6 meV per atom above its competing phases of other formulas, which is within the functional's error, so it is taken as level with them, which narrows the chemical potentials' range or fixes them.", "At a charge of +3 the defect can capture a hole from the valence-band top, which frees 3.54 eV. The atoms then move, by 2.9 amu^½ Å in mass-weighted distance, and give 1.08 eV to phonons, so the emission peaks at 2.46 eV. Of that relaxation, 0.36 eV is the correction for the cell's size, mostly for the ions' polarisation beyond it. The motion and its forces are only those within the cell. By the forces that set off that motion, the phonons' mean energy is 63 meV, and so the Huang–Rhys factor is 17. That makes the band 0.61 eV wide at half its height in the cold, and 0.67 eV at 300 K. The two states' parabolas cross 1.4 eV up, which is the classical barrier to capture without light. Any error in HSE06's gap passes into these energies. Stiff modes rule the phonons' mean energy, so the Huang–Rhys factor is a lower bound. This isn't the light of a transition within Ta's own d or f shells, which wasn't calculated. The hole is taken from its band's edge, though by this method it first traps itself in this crystal, by 0.47 eV, which would lower the zero-phonon line by as much. In our tests in GaN, this method's emission peaks were 0.15 to 0.9 eV too low.", "These further numbers aren't settled. By r²SCAN's own states, at +4 and +2, without the trapped one, (+4/+2) lies 0.26 eV below the conduction-band bottom.", "Whether a charge more negative than +2 is stable isn't known, since that turns on an energy that this method can't give.", "These numbers aren't settled, and are only for information. With the Fermi level at the valence-band top, the formation energy came out at −4.76 eV or less at a charge of +2, −0.57 eV or less at +1 and 3.65 eV or less at 0. A bound isn't a run's energy, but that of the next charge with a weakly bound carrier added.", "O₂ is taken as no richer than at 1000 K and 1 bar, and all else is at 0 K. With the Fermi level less than 3.11 eV above the valence-band top its energy is below zero, so it would form until it had pushed the Fermi level back.", "The remaining notes are on the crystal's structure and ground state.", "The crystal lies 8 meV per atom above another structure of this formula, one built by analogy with a form of LiTa₃O₈, in space group C2/c."]}, "run_times": {"this_property": ["Our DFT code, r²SCAN single point, 5 runs: from 17 s (24 atoms, 48 k-points) to 91 s (96 atoms, 1 k-point) on 4 vCPUs (Intel Xeon), summing to 3.5 min.", "Our DFT code, HSE06 single point with band energies (24 atoms, 3×3×3 k-mesh, bands at 3 k-points): 69 s on 16 vCPUs (Intel Xeon).", "Our DFT code, r²SCAN single point with band energies (24 atoms, 4×4×4 k-mesh, bands at 4 k-points): 18 s on 4 vCPUs (Intel Xeon).", "Our DFT code, r²SCAN DFPT Γ-point phonons, permittivity and Born charges with their ground state (24 atoms, 48 k-points, further k-points of its own for the field's response): 2.7 min on 4 vCPUs (Intel Xeon 6975P-C).", "pydefect, finite-size charge corrections, 20 runs: 2 to 5 s each on 4 vCPUs (AMD EPYC), summing to 56 s.", "Our DFT code, r²SCAN single point with band energies (24 atoms, 4×4×4 k-mesh, bands at 14 k-points): 18 s on 4 vCPUs (Intel Xeon).", "Its runs, timed or not, include those on the perfect crystal, and any on an element, but not those behind its hull of competing phases."]}}